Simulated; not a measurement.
{"formula": "Ba6Si2O", "space_group": "P2_1/c", "property": "relaxed structure and formation energy", "method": {"name": "r²SCAN", "program": "dft", "known_error": "On alloys and other crystals with few anions or none in our tests, it missed measured formation enthalpies by 0.05 eV per atom and volumes by 1.5% on average. Its competing phases and elements may have used one too. Put on one zero, their energies agreed within 0.13 meV per atom in nine of ten, but about one magnetic run in fifty ended in another state."}, "notes": ["The hull is built from a list of measured and predicted phases of these elements, in the same method. Most of those were relaxed by a learned potential and then loosely by DFT, which in a few left the potential's cell as it was.", "A label such as Ba1 counts that element's sites, in the structure's order.", "The formation energy is relative to bcc Ba, diamond Si and O₂ molecules.", "Our list of phases has no other structure of this formula, so none was compared."], "caution": "Some of these results are doubtful; see the notes after them.", "values": {"formation_energy_eV_per_atom": -0.865, "energy_above_hull_meV_per_atom": 63, "cohesive_energy_eV_per_atom": 3.58, "band_gap_eV": 0.15, "gap_is_direct": true, "least_direct_gap_eV": 0.15, "density_g_per_cm3": 4.39, "volume_Å3_per_atom": 37.66, "magnetic_order": "none", "kind_of_order_is_decided_in_this_method": false, "dimensions_of_bonding": 3, "is_polar": false, "nearest_neighbours_Å": {"Ba–O": 2.72, "Ba–Si": 3.29}, "neighbours": {"Ba1": "1 O at 2.88 Å and 3 Si (1 at 3.30, 1 at 3.58 and 1 at 3.85 Å)", "Ba2": "1 O at 2.72 Å, 3 Si (1 at 3.29, 1 at 3.59 and 1 at 3.86 Å) and 4 Ba at 3.83 to 3.99 Å", "Ba3": "1 O at 2.75 Å and 2 Si at 3.32 and 3.36 Å", "Si": "8 Ba at 3.29 to 3.86 Å [1 more Ba at 4.47 Å]", "O": "6 Ba (2 at 2.72, 2 at 2.75 and 2 at 2.88 Å) [OBa₆ octahedron]"}, "lowest_mixture_of_other_formulas": [{"formula": "Ba3SiO", "space_group": "Pnma", "share_of_atoms": 0.556, "formation_energy_eV_per_atom": -1.401, "structure_is_from": "the Materials Project"}, {"formula": "Ba2Si", "space_group": "Pnma", "share_of_atoms": 0.333, "formation_energy_eV_per_atom": -0.448, "structure_is_from": "the Materials Project"}, {"formula": "Ba", "share_of_atoms": 0.111}], "energy_above_that_mixture_meV_per_atom": 63}, "structure": {"cell": {"a": 7.584, "b": 8.145, "c": 13.327, "beta": 124.56}, "sites": [["Ba", "4e", 0.1269, 0.1999, 0.4437], ["Ba", "4e", 0.2406, 0.6788, 0.4472], ["Ba", "4e", 0.3412, 0.0317, 0.2386], ["Si", "4e", 0.2249, 0.0735, 0.7498], ["O", "2a", 0, 0, 0]], "relaxed_in": "r²SCAN", "before_relaxation": {"source": "a calculated one from the Alexandria database", "space_group": "P2_1/c", "cell": {"a": 7.577, "b": 8.283, "c": 13.41, "beta": 124.36}, "sites": [["Ba", "4e", 0.1205, 0.196, 0.4401], ["Ba", "4e", 0.2397, 0.6756, 0.4435], ["Ba", "4e", 0.3482, 0.0348, 0.2381], ["Si", "4e", 0.2195, 0.0813, 0.7501], ["O", "2a", 0, 0, 0]]}}, "notes_on_the_results": {"notes": ["DFT reaches this structure both by itself and after a learned potential has taken the relaxation's first steps. No distortion of lower symmetry was looked for, except any that an order of spins or orbitals brings, so the crystal may be unstable against one.", "With a gap as narrow as this crystal's, r²SCAN can put the wrong valley lowest, as it does in Ge.", "No lower state came from starting with parallel spins. A rougher run with a net moment of 2 μB held in the primitive cell lay 12.2 meV per atom lower, so a state with moments probably lies lower. In the run that had moments, the largest on an atom was 0.03 μB.", "The band gap is direct, at the zone-boundary point k = (0.5, 0, 0). Here k is in the reciprocal axes of the conventional cell.", "In r²SCAN, a gap as narrow as this crystal's is often half the real one, or less."]}, "run_times": {"relaxation_and_ground_state": ["The learned potential PET-MAD, first guess at the structure, which DFT may not use (18 atoms): 10 s on 4 vCPUs (Intel Xeon).", "r²SCAN single point, 3 runs (18 atoms): from 18 s (36 k-points, light settings) to 46 s (18 k-points, spin-polarised) on 4 vCPUs (AMD EPYC), summing to 1.7 min.", "r²SCAN single point, 5 runs (18 atoms, light settings): from 13 s (72 k-points) to 25 s (72 k-points, spin-polarised) on 16 vCPUs (AMD EPYC), summing to 85 s.", "r²SCAN relaxation, 8 runs (18 atoms): from 11 s (18 k-points, 4 steps) to 61 s (60 k-points, spin-polarised, 7 steps) on 16 vCPUs, summing to 4.3 min.", "r²SCAN single point with band energies, 2 runs (18 atoms, 36 k-points): 11 s (bands at 22 k-points) and 28 s (bands at 95 k-points) on 16 vCPUs (AMD EPYC).", "Together these used 1.8 vCPU-hours."]}}